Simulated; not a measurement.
{"formula": "Tl8NpSe6", "space_group": "R-3", "property": "orbital make-up of the electronic states", "method": {"name": "r²SCAN+rVV10, with Löwdin's projections of the states", "program": "our DFT code", "known_error": "In our tests on 61 crystals, our DFT code and VASP agreed within 0.05 eV on a centre and 1 point on a share nine times in ten, but another choice of orbitals often changes a share by 10 to 60% of itself, and typically moves a centre by 0.1 eV, or by 0.3 for an early metal's d and 0.7 for a metal's p."}, "notes": ["Our DFT code projects the states on free atoms' orbitals, made orthogonal by Löwdin's method, and our own script averages over energy, so counts and shares are approximate.", "A shell's centre is the mean energy of the middle 80% of its filled states, over all its element's atoms, and its marks are the means around their 10% and 90% points. Its count includes its share of the bonds, so a formally empty shell has one too.", "Energies are from the valence-band top, and states are counted down to −12 eV, or −17 for Tl 6s, Tl 6p, Np 6d and Se 4p. A shell may have gaps between its marks, so its centre is a mean and needn't be a level. Weight in a distant band can pull a mark far out, and the centre too.", "In reality the 5f states of Np are much changed by spin–orbit coupling and by correlation, which are left out, so their figures are only a rough guide.", "The shares of the highest filled and the lowest empty state are means over any states that are degenerate with them. Those within 0.3 eV can differ, since a flatter band nearby can outweigh that state.", "The rest of the states lies in shells that aren't named, such as most elements' outer s, or in no orbital, as between the atoms. Most metals' empty p shells aren't projected on, so their neighbours' counts and shares take in part of that weight.", "The d shell of Np is wide enough to take in part of the neighbours' states, so its weight in the filled states can be too high.", "These states are calculated without spin–orbit coupling, which would split Se 4p and Tl 6p.", "The remaining notes are on the crystal's structure and ground state.", "A partly filled 5f shell has several states in r²SCAN, and a calculation can end in one that is up to 0.1 eV per atom above the lowest, with another gap and another ranking of the magnetic orders.", "The ground state's moments on neptunium are the spins alone, without the orbital moments that spin–orbit coupling brings. The real moments on neptunium, and their order, may be quite different, or they may vanish.", "r²SCAN puts the filled 5f levels of neptunium too high and the empty ones too low, so the real gap may be much wider than r²SCAN's.", "r²SCAN+rVV10 can choose the wrong magnetic order, or give one to a crystal that really has none."], "structure": {"cell": {"a": 7.653, "c": 27.917}, "sites": [["Tl", "6c", 0, 0, 0.331], ["Tl", "18f", 0.0061, 0.3228, 0.2132], ["Np", "3a", 0, 0, 0], ["Se", "18f", 0.0133, 0.3033, 0.0614]], "relaxed_in": "r²SCAN+rVV10", "starting_structure": "a calculated one from the Alexandria database"}, "values": {"filled_shells": {"Tl 6s": {"electrons_per_atom": 1.8, "centre_eV": -4.61, "lower_mark_eV": -6.3, "upper_mark_eV": -0.7}, "Tl 6p": {"electrons_per_atom": 1.1, "centre_eV": null, "lower_mark_eV": null, "upper_mark_eV": -0.8}, "Np 6d": {"electrons_per_atom": 2.3, "centre_eV": null, "lower_mark_eV": null, "upper_mark_eV": -0.7}, "Np 5f": {"electrons_per_atom": 4.0, "centre_eV": -0.88, "lower_mark_eV": -1.7, "upper_mark_eV": -0.3}, "Se 4p": {"electrons_per_atom": 4.4, "centre_eV": -2.01, "lower_mark_eV": -4.9, "upper_mark_eV": -0.6}}, "shares_within_0.3_eV_of_the_valence_band_top_percent": {"Se 4p": 47, "Tl 6s": 24, "Np 5f": 14, "Tl 6p": 11, "Np 6d": 3, "the rest": 2}, "shares_within_0.3_eV_of_the_conduction_band_bottom_percent": {"Np 5f": 74, "Se 4p": 14, "Tl 6p": 9, "Tl 6s": 2, "the rest": 2}, "shares_of_the_highest_filled_state_percent": {"Se 4p": 54, "Tl 6s": 26, "Np 5f": 10, "Tl 6p": 8, "the rest": 2}, "shares_of_the_lowest_empty_state_percent": {"Np 5f": 76, "Tl 6p": 12, "Se 4p": 7, "Tl 6s": 2, "the rest": 2}}, "ground_state": {"method": "r²SCAN+rVV10", "program": "our DFT code", "energy_above_hull_meV_per_atom": 24, "magnetic_order": "antiferromagnetic"}, "notes_on_the_results": {"notes": ["Part of Tl 6p lies far down, among the s bands, which pull its lower mark down to −11.7 eV, and can pull its centre too, which comes out at −3.54 eV, so neither is given as a value.", "Part of Np 6d lies far down, among the s bands, which pull its lower mark down to −12.4 eV, and can pull its centre too, which comes out at −3.72 eV, so neither is given as a value."]}, "run_times": {"this_property": ["Our DFT code, r²SCAN+rVV10 single point with density of states (30 atoms, 36 k-points, 240-point k-mesh for the density of states, spin-polarised): 22 min on 16 vCPUs (Intel Xeon)."]}}